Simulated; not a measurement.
{"formula": "K2Ni(CO3)2·4H2O", "space_group": "P2_1/c", "property": "effective masses", "method": {"name": "r²SCAN+U+rVV10 without spin–orbit coupling or phonons, as the bare bands' conductivity masses, averaged over each edge's carriers at 300 K", "program": "The DFT code and BoltzTraP2 26.3.1"}, "notes": ["A carrier's mass is the harmonic mean over directions.", "The distance to the next band is the least at one k-point, among the states within 0.1 eV of the edge.", "A density-of-states mass is that of one band with both spins which would hold as many carriers.", "The moments are held in their order, which a real crystal may have lost at 300 K. Another order, even of nearly the same energy, can halve or double a heavy mass.", "Values are capped at 50 mₑ. A heavier mass is only rough, and the interpolation's noise can make it far too light.", "These masses can depend strongly on the U, and with the same U two codes differed by a quarter in one of our tests. Real carriers in such a crystal may hop as small polarons, which are left out.", "Coordinates of k are in the reciprocal axes of the conventional cell.", "The remaining notes are on the crystal's structure and ground state.", "In our tests on oxides of divalent Mn or Ni, the gap in r²SCAN with a U was mostly too narrow, by up to 1.8 eV.", "r²SCAN+U+rVV10 can choose the wrong magnetic order, or give one to a crystal that really has none."], "caution": "Some of these results are doubtful; see the notes after them.", "structure": {"cell": {"a": 6.586, "b": 6.122, "c": 12.02, "beta": 112.05}, "sites": [["K", "4e", 0.2329, 0.1367, 0.3156], ["Ni", "2a", 0, 0, 0], ["H", "4e", 0.1917, 0.654, 0.3602], ["H", "4e", 0.2032, 0.696, 0.9736], ["H", "4e", 0.3074, 0.1873, 0.5703], ["H", "4e", 0.429, 0.0905, 0.108], ["C", "4e", 0.2563, 0.6442, 0.1723], ["O", "4e", 0.101, 0.7224, 0.4012], ["O", "4e", 0.1212, 0.6948, 0.6493], ["O", "4e", 0.301, 0.1568, 0.0454], ["O", "4e", 0.3179, 0.5499, 0.2751], ["O", "4e", 0.3298, 0.5757, 0.0927]], "relaxed_in": "r²SCAN+U+rVV10 (U = 2.4 eV on Ni)", "starting_structure": "a measured one from the Crystallography Open Database"}, "values": {"electron_mass_mₑ": 43, "electron_masses_by_direction_mₑ": {"at 7° from a": 19, "at 7° from the normal to the ab plane": "over 50", "along b": "over 50"}, "electron_density_of_states_mass_mₑ": 15, "effective_density_of_conduction_states_at_300_K_per_cm3": 1.5e+21, "conduction_bottom_at": "zone-boundary point k = (0.5, 0, 0)", "distance_to_the_next_conduction_band_of_its_spin_eV": 0.0, "distance_to_the_conduction_bottom_of_the_other_spin_eV": 0.58, "hole_mass_mₑ": 18, "hole_masses_by_direction_mₑ": {"along b": 6.9, "at 14° from a": "over 50", "at 14° from the normal to the ab plane": "over 50"}, "hole_density_of_states_mass_mₑ": 11, "effective_density_of_valence_states_at_300_K_per_cm3": 9.3e+20, "valence_top_at": "zone-boundary point k = (0, 0.5, 0.5)", "distance_to_the_next_valence_band_of_its_spin_eV": 0.0, "distance_to_the_valence_top_of_the_other_spin_eV": 0.41}, "ground_state": {"method": "r²SCAN+U+rVV10", "program": "dft", "energy_above_hull_meV_per_atom": 0, "magnetic_order": "ferromagnetic", "kind_of_order_is_decided_in_this_method": false}, "notes_on_the_results": {"notes": ["Electrons, whose edge lies at the zone-boundary point k = (0.5, 0, 0): 19.1 mₑ at 7° from a, 110 at 7° from the normal to the ab plane and 120 along b, with a harmonic mean of 42.6. Their density-of-states mass, that of one band with both spins which would hold as many carriers as all their valleys do, is 15.0 mₑ. At the edge's own wavevector, the next band of its spin lies 0.03 eV higher. Among the states within 0.1 eV of the edge, that vertical distance falls to zero. The other spin's edge lies about 0.58 eV higher.", "Holes, whose edge lies at the zone-boundary point k = (0, 0.5, 0.5): 6.90 mₑ along b, 80 at 14° from a and 190 at 14° from the normal to the ab plane, with a harmonic mean of 18.4. Their density-of-states mass, that of one band with both spins which would hold as many carriers as all their valleys do, is 11.1 mₑ. Two bands of one spin meet at the edge. The other spin's edge lies about 0.41 eV lower.", "The remaining notes are on the crystal's structure and ground state.", "The magnetic order is undecided, since the lowest states are too close to rank with confidence."], "on_the_method": {"known_error": "We have no test on magnets or on bands as narrow as its electrons' and holes', whose masses depend strongly on the functional and the U, and whose real carriers often hop as small polarons."}}, "run_times": {"this_property": ["r²SCAN+U+rVV10 single point with band energies, 4 runs (46 atoms, 90 k-points, spin-polarised): from 40 s (bands at 39 k-points) to 1.9 min (bands at 320 k-points) on 16 vCPUs (AMD EPYC), summing to 5.7 min.", "BoltzTraP2, band interpolation and Boltzmann transport (46 atoms, 12 bands, 189 irreducible k-points): 6 s on 4 vCPUs (AMD EPYC).", "Together these used 91 vCPU-minutes."]}}